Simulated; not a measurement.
{"material": "amorphous Al₁O₁.₀₉N₀.₂₇ on 4H-SiC", "family": "amorphous insulators on GaN and silicon carbide", "design": {"channel": "4H-SiC", "host": "Al", "guest": "Al", "share": 0.4, "nitrogen": 0.2}, "what": "one periodic stack of amorphous Al₁O₁.₀₉N₀.₂₇ and 4H-SiC(0001), with two interfaces", "formula": "Al50C120H24N16O63Si120", "method": "Quenched from the melt with the learned potential PET-MAD, and partly relaxed in r²SCAN with the channel's inner planes held. The barriers use this stack's line-up, HSE06 edges for the channel, and dielectric-dependent PBE0 edges for the vibrating glass. The channel is two mirrored halves, whose backs are capped with hydrogen and face each other across a gap.", "check_against_measurements": {"summary": "Barriers for holes were compared with 18 photoemission values from three groups, mostly of simple oxides on GaN. A change of insulator within one group's values was 0.63 eV off, against 1.03 eV for predicting no change, but among the metal oxides alone it was hardly better than predicting no change. Barriers for electrons failed the same check (1.6 eV off, no better than no change), and oxynitrides, the interface's own dipole and the other properties are unchecked.", "properties": {"barrier for holes": {"bar": "missed, with an error in a change of 0.63 eV, where 0.5 was allowed and predicting no change gives 1.03", "least_change_taken_as_resolved": "0.65 eV"}}, "failed": {"barrier for electrons": "an error in a change of 1.63 eV, against a bar of 0.50 and 1.60 for predicting no change"}}, "known_limit": "Against 12 measured cases on GaN and SiC, ten of this method's conduction edges were within about 0.8 eV, as often high as low. MgO's was about 3 eV too low, and that of an oxide of Al and Ti 1.5 eV too high. So a change in the barrier for electrons between insulators was no better than predicting none.", "caveats": ["By our own rule, a cell is partly crystallised if its cations' strongest Bragg peak is over half a perfect crystal's. Glassy ones have 0.15 to 0.4 of it, and some lie between.", "The hybrid's gaps of these glasses can miss those of real films by about 2 eV either way. Silica's is 9.9 eV against a measured 8.9 (Afanas'ev and Stesmans, 2000), and MgO's barriers on GaN are 2.3 eV for holes and 0.1 for electrons, against a measured 1.2 and 2.8 (Supardan and colleagues, 2019)."], "against_photoemission": "This very pair wasn't compared. In the check's Al₂O₃ on 4H-SiC, the insulator's conduction edge over the channel's valence edge is 0.82 eV below one group's measured value, and the barrier for holes is 0.71 eV above one group's measured value. Nitrogen moves the valence edge, and this design may miss by another amount.", "quench_ps": 13.8, "partly_crystallised": false, "strongest_bragg_peak_of_the_cations": 0.273, "barriers_ev": {"electrons": 0.535, "holes": 2.254}, "r2scan_gap_at_one_k_point_ev": 2.436, "largest_force_left_ev_angstrom": 0.051, "structure_from_learned_potential": {"lattice_angstrom": [[9.228, 5.328, 0.0], [-9.228, 5.328, 0.0], [0.0, 0.0, 45.129]], "sites_fractional": [["Si", 0.9988, 0.5046, 0.6104], ["Si", 0.1612, 0.8332, 0.6063], ["Si", 0.9995, 0.0064, 0.6082], ["Si", 0.1608, 0.335, 0.6092], ["Si", 0.3348, 0.6761, 0.608], ["Si", 0.3312, 0.169, 0.6084], ["Si", 0.4983, 0.505, 0.6077], ["Si", 0.665, 0.8426, 0.6082], ["Si", 0.4972, 0.0041, 0.6064], ["Si", 0.663, 0.3344, 0.6062], ["Si", 0.8309, 0.6705, 0.6059], ["Si", 0.8293, 0.1689, 0.6073], ["C", 0.1651, 0.6687, 0.5934], ["C", 0.3288, 0.0016, 0.5934], ["C", 0.166, 0.1722, 0.5943], ["C", 0.3294, 0.5029, 0.5953], ["C", 0.4997, 0.8381, 0.5928], ["C", 0.4964, 0.3369, 0.5936], ["C", 0.6646, 0.6728, 0.5939], ["C", 0.8324, 0.003, 0.5935], ["C", 0.664, 0.1684, 0.5926], ["C", 0.833, 0.5034, 0.5939], ["C", 0.9976, 0.8377, 0.5936], ["C", 0.9976, 0.3373, 0.5947], ["Si", 0.1664, 0.6666, 0.5518], ["Si", 0.3325, 0.0002, 0.5515], ["Si", 0.1666, 0.1682, 0.552], ["Si", 0.332, 0.5, 0.5522], ["Si", 0.4999, 0.834, 0.5514], ["Si", 0.499, 0.3339, 0.5517], ["Si", 0.6663, 0.6679, 0.5516], ["Si", 0.833, 0.0002, 0.5517], ["Si", 0.6663, 0.1666, 0.5512], ["Si", 0.834, 0.5005, 0.5518], ["Si", 0.9997, 0.8343, 0.5514], ["Si", 0.9999, 0.3345, 0.5523], ["C", 0.1667, 0.5, 0.5376], ["C", 0.3333, 0.8333, 0.5376], ["C", 0.1667, 1.0, 0.5376], ["C", 0.3333, 0.3333, 0.5376], ["C", 0.5, 0.6667, 0.5376], ["C", 0.5, 0.1667, 0.5376], ["C", 0.6667, 0.5, 0.5376], ["C", 0.8333, 0.8333, 0.5376], ["C", 0.6667, 1.0, 0.5376], ["C", 0.8333, 0.3333, 0.5376], ["C", 0.0, 0.6667, 0.5376], ["C", 0.0, 0.1667, 0.5376], ["Si", 0.1667, 0.5, 0.4957], ["Si", 0.3333, 0.8333, 0.4957], ["Si", 0.1667, 1.0, 0.4957], ["Si", 0.3333, 0.3333, 0.4957], ["Si", 0.5, 0.6667, 0.4957], ["Si", 0.5, 0.1667, 0.4957], ["Si", 0.6667, 0.5, 0.4957], ["Si", 0.8333, 0.8333, 0.4957], ["Si", 0.6667, 1.0, 0.4957], ["Si", 0.8333, 0.3333, 0.4957], ["Si", 0.0, 0.6667, 0.4957], ["Si", 0.0, 0.1667, 0.4957], ["C", 0.1667, 0.6667, 0.4817], ["C", 0.3333, 0.0, 0.4817], ["C", 0.1667, 0.1667, 0.4817], ["C", 0.3333, 0.5, 0.4817], ["C", 0.5, 0.8333, 0.4817], ["C", 0.5, 0.3333, 0.4817], ["C", 0.6667, 0.6667, 0.4817], ["C", 0.8333, 0.0, 0.4817], ["C", 0.6667, 0.1667, 0.4817], ["C", 0.8333, 0.5, 0.4817], ["C", 0.0, 0.8333, 0.4817], ["C", 0.0, 0.3333, 0.4817], ["Si", 0.1667, 0.6667, 0.4399], ["Si", 0.3333, 0.0, 0.4399], ["Si", 0.1667, 0.1667, 0.4399], ["Si", 0.3333, 0.5, 0.4399], ["Si", 0.5, 0.8333, 0.4399], ["Si", 0.5, 0.3333, 0.4399], ["Si", 0.6667, 0.6667, 0.4399], ["Si", 0.8333, 0.0, 0.4399], ["Si", 0.6667, 0.1667, 0.4399], ["Si", 0.8333, 0.5, 0.4399], ["Si", 0.0, 0.8333, 0.4399], ["Si", 0.0, 0.3333, 0.4399], ["C", 1.0, 0.5, 0.426], ["C", 0.1667, 0.8333, 0.426], ["C", 0.0, 0.0, 0.426], ["C", 0.1667, 0.3333, 0.426], ["C", 0.3333, 0.6667, 0.426], ["C", 0.3333, 0.1667, 0.426], ["C", 0.5, 0.5, 0.426], ["C", 0.6667, 0.8333, 0.426], ["C", 0.5, 1.0, 0.426], ["C", 0.6667, 0.3333, 0.426], ["C", 0.8333, 0.6667, 0.426], ["C", 0.8333, 0.1667, 0.426], ["Si", 1.0, 0.5, 0.3841], ["Si", 0.1667, 0.8333, 0.3841], ["Si", 0.0, 0.0, 0.3841], ["Si", 0.1667, 0.3333, 0.3841], ["Si", 0.3333, 0.6667, 0.3841], ["Si", 0.3333, 0.1667, 0.3841], ["Si", 0.5, 0.5, 0.3841], ["Si", 0.6667, 0.8333, 0.3841], ["Si", 0.5, 1.0, 0.3841], ["Si", 0.6667, 0.3333, 0.3841], ["Si", 0.8333, 0.6667, 0.3841], ["Si", 0.8333, 0.1667, 0.3841], ["C", 0.1667, 0.6667, 0.3701], ["C", 0.3333, 0.0, 0.3701], ["C", 0.1667, 0.1667, 0.3701], ["C", 0.3333, 0.5, 0.3701], ["C", 0.5, 0.8333, 0.3701], ["C", 0.5, 0.3333, 0.3701], ["C", 0.6667, 0.6667, 0.3701], ["C", 0.8333, 0.0, 0.3701], ["C", 0.6667, 0.1667, 0.3701], ["C", 0.8333, 0.5, 0.3701], ["C", 0.0, 0.8333, 0.3701], ["C", 0.0, 0.3333, 0.3701], ["H", 0.1667, 0.6667, 0.3464], ["H", 0.3333, 0.0, 0.3464], ["H", 0.1667, 0.1667, 0.3464], ["H", 0.3333, 0.5, 0.3464], ["H", 0.5, 0.8333, 0.3464], ["H", 0.5, 0.3333, 0.3464], ["H", 0.6667, 0.6667, 0.3464], ["H", 0.8333, 0.0, 0.3464], ["H", 0.6667, 0.1667, 0.3464], ["H", 0.8333, 0.5, 0.3464], ["H", 0.0, 0.8333, 0.3464], ["H", 0.0, 0.3333, 0.3464], ["Si", 0.9999, 0.5002, 0.0004], ["Si", 0.1691, 0.837, 0.0002], ["Si", 0.9989, 0.0012, 0.0003], ["Si", 0.1654, 0.3373, 0.9975], ["Si", 0.3351, 0.6716, 1.0], ["Si", 0.3322, 0.1704, 0.9999], ["Si", 0.4993, 0.5076, 0.9976], ["Si", 0.6687, 0.841, 0.0022], ["Si", 0.4995, 0.0048, 0.0013], ["Si", 0.6592, 0.3316, 0.0012], ["Si", 0.8351, 0.6702, 0.0001], ["Si", 0.8345, 0.1708, 0.0], ["C", 0.1665, 0.6682, 0.0136], ["C", 0.3336, 0.0045, 0.0145], ["C", 0.1654, 0.17, 0.0127], ["C", 0.3324, 0.5025, 0.0127], ["C", 0.5005, 0.8377, 0.0149], ["C", 0.498, 0.3394, 0.0135], ["C", 0.6677, 0.6711, 0.0129], ["C", 0.8347, 0.0046, 0.0151], ["C", 0.667, 0.1702, 0.0141], ["C", 0.83, 0.5002, 0.0136], ["C", 0.0004, 0.835, 0.0138], ["C", 0.0008, 0.3352, 0.0138], ["Si", 0.1668, 0.6667, 0.0556], ["Si", 0.3332, 0.0007, 0.056], ["Si", 0.1664, 0.1676, 0.0552], ["Si", 0.3329, 0.4999, 0.0551], ["Si", 0.4999, 0.8339, 0.0563], ["Si", 0.4995, 0.3348, 0.0556], ["Si", 0.6667, 0.667, 0.0555], ["Si", 0.8338, 0.001, 0.0563], ["Si", 0.6669, 0.1674, 0.056], ["Si", 0.8326, 0.4999, 0.0558], ["Si", 0.9999, 0.8335, 0.0558], ["Si", 0.0006, 0.3335, 0.0556], ["C", 0.1667, 0.5, 0.0696], ["C", 0.3333, 0.8333, 0.0696], ["C", 0.1667, 1.0, 0.0696], ["C", 0.3333, 0.3333, 0.0696], ["C", 0.5, 0.6667, 0.0696], ["C", 0.5, 0.1667, 0.0696], ["C", 0.6667, 0.5, 0.0696], ["C", 0.8333, 0.8333, 0.0696], ["C", 0.6667, 1.0, 0.0696], ["C", 0.8333, 0.3333, 0.0696], ["C", 0.0, 0.6667, 0.0696], ["C", 0.0, 0.1667, 0.0696], ["Si", 0.1667, 0.5, 0.1116], ["Si", 0.3333, 0.8333, 0.1116], ["Si", 0.1667, 1.0, 0.1116], ["Si", 0.3333, 0.3333, 0.1116], ["Si", 0.5, 0.6667, 0.1116], ["Si", 0.5, 0.1667, 0.1116], ["Si", 0.6667, 0.5, 0.1116], ["Si", 0.8333, 0.8333, 0.1116], ["Si", 0.6667, 1.0, 0.1116], ["Si", 0.8333, 0.3333, 0.1116], ["Si", 0.0, 0.6667, 0.1116], ["Si", 0.0, 0.1667, 0.1116], ["C", 0.1667, 0.6667, 0.1256], ["C", 0.3333, 0.0, 0.1256], ["C", 0.1667, 0.1667, 0.1256], ["C", 0.3333, 0.5, 0.1256], ["C", 0.5, 0.8333, 0.1256], ["C", 0.5, 0.3333, 0.1256], ["C", 0.6667, 0.6667, 0.1256], ["C", 0.8333, 0.0, 0.1256], ["C", 0.6667, 0.1667, 0.1256], ["C", 0.8333, 0.5, 0.1256], ["C", 0.0, 0.8333, 0.1256], ["C", 0.0, 0.3333, 0.1256], ["Si", 0.1667, 0.6667, 0.1674], ["Si", 0.3333, 0.0, 0.1674], ["Si", 0.1667, 0.1667, 0.1674], ["Si", 0.3333, 0.5, 0.1674], ["Si", 0.5, 0.8333, 0.1674], ["Si", 0.5, 0.3333, 0.1674], ["Si", 0.6667, 0.6667, 0.1674], ["Si", 0.8333, 0.0, 0.1674], ["Si", 0.6667, 0.1667, 0.1674], ["Si", 0.8333, 0.5, 0.1674], ["Si", 0.0, 0.8333, 0.1674], ["Si", 0.0, 0.3333, 0.1674], ["C", 1.0, 0.5, 0.1812], ["C", 0.1667, 0.8333, 0.1812], ["C", 0.0, 0.0, 0.1812], ["C", 0.1667, 0.3333, 0.1812], ["C", 0.3333, 0.6667, 0.1812], ["C", 0.3333, 0.1667, 0.1812], ["C", 0.5, 0.5, 0.1812], ["C", 0.6667, 0.8333, 0.1812], ["C", 0.5, 1.0, 0.1812], ["C", 0.6667, 0.3333, 0.1812], ["C", 0.8333, 0.6667, 0.1812], ["C", 0.8333, 0.1667, 0.1812], ["Si", 1.0, 0.5, 0.2232], ["Si", 0.1667, 0.8333, 0.2232], ["Si", 0.0, 0.0, 0.2232], ["Si", 0.1667, 0.3333, 0.2232], ["Si", 0.3333, 0.6667, 0.2232], ["Si", 0.3333, 0.1667, 0.2232], ["Si", 0.5, 0.5, 0.2232], ["Si", 0.6667, 0.8333, 0.2232], ["Si", 0.5, 1.0, 0.2232], ["Si", 0.6667, 0.3333, 0.2232], ["Si", 0.8333, 0.6667, 0.2232], ["Si", 0.8333, 0.1667, 0.2232], ["C", 0.1667, 0.6667, 0.2371], ["C", 0.3333, 0.0, 0.2371], ["C", 0.1667, 0.1667, 0.2371], ["C", 0.3333, 0.5, 0.2371], ["C", 0.5, 0.8333, 0.2371], ["C", 0.5, 0.3333, 0.2371], ["C", 0.6667, 0.6667, 0.2371], ["C", 0.8333, 0.0, 0.2371], ["C", 0.6667, 0.1667, 0.2371], ["C", 0.8333, 0.5, 0.2371], ["C", 0.0, 0.8333, 0.2371], ["C", 0.0, 0.3333, 0.2371], ["H", 0.1667, 0.6667, 0.2609], ["H", 0.3333, 0.0, 0.2609], ["H", 0.1667, 0.1667, 0.2609], ["H", 0.3333, 0.5, 0.2609], ["H", 0.5, 0.8333, 0.2609], ["H", 0.5, 0.3333, 0.2609], ["H", 0.6667, 0.6667, 0.2609], ["H", 0.8333, 0.0, 0.2609], ["H", 0.6667, 0.1667, 0.2609], ["H", 0.8333, 0.5, 0.2609], ["H", 0.0, 0.8333, 0.2609], ["H", 0.0, 0.3333, 0.2609], ["Al", 0.067, 0.6798, 0.7758], ["O", 0.4008, 0.9585, 0.8042], ["O", 0.5333, 0.8845, 0.6927], ["Al", 0.8405, 0.0123, 0.949], ["O", 0.3118, 0.5476, 0.8033], ["O", 0.3276, 0.1881, 0.7502], ["N", 0.8868, 0.5996, 0.7929], ["O", 0.4849, 0.9958, 0.6427], ["O", 0.1599, 0.6682, 0.8089], ["Al", 0.2812, 0.565, 0.7335], ["O", 0.0303, 0.983, 0.8573], ["O", 0.3233, 0.1606, 0.8616], ["Al", 0.771, 0.6158, 0.717], ["Al", 0.0496, 0.29, 0.8701], ["Al", 0.9783, 0.6637, 0.664], ["Al", 0.3066, 0.8094, 0.8283], ["O", 0.3358, 0.5203, 0.9089], ["N", 0.3014, 0.9475, 0.6946], ["O", 0.1741, 0.4363, 0.8486], ["Al", 0.3456, 0.3118, 0.8831], ["Al", 0.3245, 0.0319, 0.7722], ["Al", 0.428, 0.5422, 0.7761], ["Al", 0.0385, 0.1548, 0.6696], ["O", 0.0237, 0.3303, 0.7902], ["O", 0.3797, 0.0406, 0.9165], ["O", 0.652, 0.3274, 0.9629], ["Al", 0.7066, 0.0327, 0.6699], ["O", 0.9877, 0.6253, 0.8625], ["O", 0.1525, 0.8204, 0.6436], ["O", 0.8371, 0.6517, 0.963], ["N", 0.1506, 0.2293, 0.8966], ["N", 0.1424, 0.8656, 0.7588], ["N", 0.0129, 0.5215, 0.6488], ["Al", 0.8751, 0.2357, 0.8151], ["O", 0.2238, 0.8901, 0.8496], ["O", 0.1454, 0.3369, 0.6478], ["N", 0.3393, 0.6899, 0.6469], ["Al", 0.6917, 0.8324, 0.8924], ["O", 0.9248, 0.1564, 0.8442], ["Al", 0.6669, 0.5923, 0.6655], ["O", 0.7183, 0.8599, 0.8555], ["N", 0.1915, 0.7191, 0.9042], ["O", 0.0078, 0.0211, 0.6439], ["O", 0.5046, 0.0054, 0.9648], ["O", 0.0294, 0.3888, 0.9011], ["O", 0.0613, 0.2947, 0.7252], ["O", 0.7, 0.1231, 0.8014], ["Al", 0.8733, 0.5374, 0.8312], ["N", 0.5682, 0.5449, 0.7975], ["Al", 0.2135, 0.8776, 0.9285], ["Al", 0.3253, 0.858, 0.66], ["O", 0.8268, 0.2303, 0.7474], ["Al", 0.4544, 0.137, 0.8821], ["N", 0.6307, 0.6844, 0.6959], ["Al", 0.5056, 0.8552, 0.9495], ["N", 0.5251, 0.7971, 0.9132], ["O", 0.5219, 0.2578, 0.8121], ["O", 0.1991, 0.0524, 0.7998], ["Al", 0.5119, 0.2697, 0.7384], ["O", 0.1617, 0.3435, 0.9614], ["O", 0.7143, 0.9629, 0.7441], ["O", 0.2666, 0.5696, 0.6964], ["Al", 0.4918, 0.0173, 0.7094], ["Al", 0.8236, 0.4757, 0.9508], ["O", 0.5055, 0.5244, 0.9616], ["O", 0.4347, 0.4473, 0.8545], ["Al", 0.8747, 0.9642, 0.8366], ["O", 0.9774, 0.9901, 0.9643], ["O", 0.1756, 0.8423, 0.9649], ["Al", 0.1936, 0.2337, 0.7346], ["Al", 0.7246, 0.5826, 0.7752], ["Al", 0.0358, 0.9594, 0.7761], ["Al", 0.1031, 0.7932, 0.8776], ["Al", 0.1763, 0.5178, 0.6623], ["O", 0.9027, 0.9286, 0.8014], ["N", 0.5098, 0.3187, 0.9032], ["O", 0.3008, 0.4197, 0.7495], ["O", 0.3712, 0.716, 0.8539], ["O", 0.6559, 0.1522, 0.6906], ["N", 0.686, 0.6622, 0.9072], ["Al", 0.0334, 0.0262, 0.8967], ["Al", 0.5505, 0.4217, 0.8262], ["O", 0.3287, 0.1627, 0.6441], ["O", 0.8223, 0.1585, 0.643], ["O", 0.6715, 0.8628, 0.9648], ["O", 0.6602, 0.4494, 0.7442], ["O", 0.5109, 0.5273, 0.644], ["Al", 0.1948, 0.0332, 0.8375], ["Al", 0.3488, 0.7005, 0.8943], ["O", 0.5513, 0.0915, 0.859], ["O", 0.8721, 0.0717, 0.6914], ["O", 0.7047, 0.4833, 0.851], ["O", 0.3606, 0.6952, 0.9642], ["Al", 0.1337, 0.8451, 0.7179], ["N", 0.844, 0.5265, 0.9128], ["Al", 0.6443, 0.3029, 0.6782], ["O", 0.3441, 0.1783, 0.9642], ["Al", 0.311, 0.1271, 0.6815], ["O", 0.4799, 0.2499, 0.6988], ["O", 0.8325, 0.6726, 0.6432], ["O", 0.8534, 0.9845, 0.9106], ["Al", 0.4786, 0.2138, 0.939], ["O", 0.9803, 0.488, 0.9646], ["O", 0.6523, 0.3261, 0.6413], ["Al", 0.3642, 0.5523, 0.84], ["Al", 0.8673, 0.7126, 0.9238], ["Al", 0.5066, 0.7259, 0.6713], ["O", 0.7626, 0.7226, 0.7482], ["Al", 0.0093, 0.5428, 0.897], ["Al", 0.1655, 0.3721, 0.9239], ["O", 0.1199, 0.5625, 0.7523], ["N", 0.5054, 0.0881, 0.7486], ["O", 0.7233, 0.4882, 0.6867], ["O", 0.4606, 0.6865, 0.7495], ["Al", 0.8938, 0.1089, 0.7299], ["Al", 0.679, 0.4914, 0.8905], ["Al", 0.1213, 0.4842, 0.814], ["Al", 0.667, 0.0868, 0.7619], ["Al", 0.6389, 0.7769, 0.7318], ["O", 0.18, 0.1692, 0.6954], ["Al", 0.0032, 0.3697, 0.7527], ["Al", 0.5484, 0.1162, 0.8212], ["N", 0.047, 0.868, 0.9097], ["Al", 0.5136, 0.6134, 0.9282], ["O", 0.6552, 0.8548, 0.6453], ["O", 0.8345, 0.159, 0.9639], ["O", 0.9226, 0.4011, 0.832], ["O", 0.0273, 0.0726, 0.7485], ["N", 0.9669, 0.7121, 0.7026]]}, "structure_after_r2scan": {"lattice_angstrom": [[9.228, 5.328, 0.0], [-9.228, 5.328, 0.0], [0.0, 0.0, 45.129]], "sites_fractional": [["Si", 0.0002, 0.4997, 0.61], ["Si", 0.1628, 0.83, 0.6062], ["Si", 0.0002, 0.0017, 0.6077], ["Si", 0.1611, 0.3291, 0.6088], ["Si", 0.3356, 0.6704, 0.6078], ["Si", 0.332, 0.1649, 0.6082], ["Si", 0.4998, 0.5017, 0.6074], ["Si", 0.6669, 0.8386, 0.6074], ["Si", 0.497, 0.9997, 0.6062], ["Si", 0.6633, 0.3301, 0.6061], ["Si", 0.8317, 0.6658, 0.6059], ["Si", 0.8295, 0.1643, 0.6073], ["C", 0.1664, 0.6655, 0.5933], ["C", 0.3295, 0.9985, 0.5932], ["C", 0.1669, 0.1679, 0.594], ["C", 0.3301, 0.4984, 0.5951], ["C", 0.5003, 0.8341, 0.5928], ["C", 0.4972, 0.3337, 0.5936], ["C", 0.6661, 0.6693, 0.5937], ["C", 0.8336, 0.9999, 0.5932], ["C", 0.6643, 0.1648, 0.5927], ["C", 0.8333, 0.4991, 0.5938], ["C", 0.9982, 0.8334, 0.5936], ["C", 0.998, 0.3327, 0.5945], ["Si", 0.1667, 0.6661, 0.5517], ["Si", 0.3325, 0.9996, 0.5515], ["Si", 0.1668, 0.1675, 0.5519], ["Si", 0.3321, 0.4991, 0.5522], ["Si", 0.4999, 0.8333, 0.5514], ["Si", 0.4989, 0.3333, 0.5517], ["Si", 0.6667, 0.6674, 0.5516], ["Si", 0.8332, 0.9997, 0.5516], ["Si", 0.6662, 0.1659, 0.5513], ["Si", 0.834, 0.4997, 0.5518], ["Si", 0.9998, 0.8335, 0.5515], ["Si", 0.9998, 0.3335, 0.5522], ["C", 0.1667, 0.5, 0.5376], ["C", 0.3333, 0.8333, 0.5376], ["C", 0.1667, 1.0, 0.5376], ["C", 0.3333, 0.3333, 0.5376], ["C", 0.5, 0.6667, 0.5376], ["C", 0.5, 0.1667, 0.5376], ["C", 0.6667, 0.5, 0.5376], ["C", 0.8333, 0.8333, 0.5376], ["C", 0.6667, 1.0, 0.5376], ["C", 0.8333, 0.3333, 0.5376], ["C", 0.0, 0.6667, 0.5376], ["C", 0.0, 0.1667, 0.5376], ["Si", 0.1667, 0.5, 0.4957], ["Si", 0.3333, 0.8333, 0.4957], ["Si", 0.1667, 1.0, 0.4957], ["Si", 0.3333, 0.3333, 0.4957], ["Si", 0.5, 0.6667, 0.4957], ["Si", 0.5, 0.1667, 0.4957], ["Si", 0.6667, 0.5, 0.4957], ["Si", 0.8333, 0.8333, 0.4957], ["Si", 0.6667, 1.0, 0.4957], ["Si", 0.8333, 0.3333, 0.4957], ["Si", 0.0, 0.6667, 0.4957], ["Si", 0.0, 0.1667, 0.4957], ["C", 0.1667, 0.6667, 0.4817], ["C", 0.3333, 0.0, 0.4817], ["C", 0.1667, 0.1667, 0.4817], ["C", 0.3333, 0.5, 0.4817], ["C", 0.5, 0.8333, 0.4817], ["C", 0.5, 0.3333, 0.4817], ["C", 0.6667, 0.6667, 0.4817], ["C", 0.8333, 0.0, 0.4817], ["C", 0.6667, 0.1667, 0.4817], ["C", 0.8333, 0.5, 0.4817], ["C", 0.0, 0.8333, 0.4817], ["C", 0.0, 0.3333, 0.4817], ["Si", 0.1667, 0.6667, 0.4399], ["Si", 0.3333, 0.0, 0.4399], ["Si", 0.1667, 0.1667, 0.4399], ["Si", 0.3333, 0.5, 0.4399], ["Si", 0.5, 0.8333, 0.4399], ["Si", 0.5, 0.3333, 0.4399], ["Si", 0.6667, 0.6667, 0.4399], ["Si", 0.8333, 0.0, 0.4399], ["Si", 0.6667, 0.1667, 0.4399], ["Si", 0.8333, 0.5, 0.4399], ["Si", 0.0, 0.8333, 0.4399], ["Si", 0.0, 0.3333, 0.4399], ["C", 1.0, 0.5, 0.426], ["C", 0.1667, 0.8333, 0.426], ["C", 0.0, 0.0, 0.426], ["C", 0.1667, 0.3333, 0.426], ["C", 0.3333, 0.6667, 0.426], ["C", 0.3333, 0.1667, 0.426], ["C", 0.5, 0.5, 0.426], ["C", 0.6667, 0.8333, 0.426], ["C", 0.5, 1.0, 0.426], ["C", 0.6667, 0.3333, 0.426], ["C", 0.8333, 0.6667, 0.426], ["C", 0.8333, 0.1667, 0.426], ["Si", 1.0, 0.5, 0.3841], ["Si", 0.1667, 0.8333, 0.3841], ["Si", 0.0, 0.0, 0.3841], ["Si", 0.1667, 0.3333, 0.3841], ["Si", 0.3333, 0.6667, 0.3841], ["Si", 0.3333, 0.1667, 0.3841], ["Si", 0.5, 0.5, 0.3841], ["Si", 0.6667, 0.8333, 0.3841], ["Si", 0.5, 1.0, 0.3841], ["Si", 0.6667, 0.3333, 0.3841], ["Si", 0.8333, 0.6667, 0.3841], ["Si", 0.8333, 0.1667, 0.3841], ["C", 0.1667, 0.6667, 0.3701], ["C", 0.3333, 0.0, 0.3701], ["C", 0.1667, 0.1667, 0.3701], ["C", 0.3333, 0.5, 0.3701], ["C", 0.5, 0.8333, 0.3701], ["C", 0.5, 0.3333, 0.3701], ["C", 0.6667, 0.6667, 0.3701], ["C", 0.8333, 0.0, 0.3701], ["C", 0.6667, 0.1667, 0.3701], ["C", 0.8333, 0.5, 0.3701], ["C", 0.0, 0.8333, 0.3701], ["C", 0.0, 0.3333, 0.3701], ["H", 0.1667, 0.6667, 0.3464], ["H", 0.3333, 0.0, 0.3464], ["H", 0.1667, 0.1667, 0.3464], ["H", 0.3333, 0.5, 0.3464], ["H", 0.5, 0.8333, 0.3464], ["H", 0.5, 0.3333, 0.3464], ["H", 0.6667, 0.6667, 0.3464], ["H", 0.8333, 0.0, 0.3464], ["H", 0.6667, 0.1667, 0.3464], ["H", 0.8333, 0.5, 0.3464], ["H", 0.0, 0.8333, 0.3464], ["H", 0.0, 0.3333, 0.3464], ["Si", 0.0021, 0.4972, 0.0004], ["Si", 0.1697, 0.833, 0.0002], ["Si", 0.001, 0.998, 0.0], ["Si", 0.1671, 0.3337, 0.9977], ["Si", 0.3359, 0.6689, 0.9998], ["Si", 0.3337, 0.1665, 0.9994], ["Si", 0.5001, 0.5032, 0.9979], ["Si", 0.6702, 0.8374, 0.0021], ["Si", 0.5014, 0.0026, 0.0009], ["Si", 0.6603, 0.3274, 0.0014], ["Si", 0.8358, 0.6659, 0.9998], ["Si", 0.8363, 0.167, 0.9995], ["C", 0.1677, 0.6654, 0.0137], ["C", 0.3348, 0.001, 0.0142], ["C", 0.1673, 0.167, 0.0126], ["C", 0.3336, 0.5002, 0.0127], ["C", 0.5021, 0.8356, 0.0145], ["C", 0.4989, 0.3357, 0.0134], ["C", 0.6689, 0.668, 0.0128], ["C", 0.8362, 0.0015, 0.0148], ["C", 0.6687, 0.1667, 0.014], ["C", 0.8314, 0.497, 0.0135], ["C", 0.0013, 0.8317, 0.0135], ["C", 0.0019, 0.332, 0.0137], ["Si", 0.1669, 0.666, 0.0556], ["Si", 0.3335, 0.0001, 0.0558], ["Si", 0.1668, 0.1669, 0.0551], ["Si", 0.3329, 0.4995, 0.055], ["Si", 0.5001, 0.8338, 0.0561], ["Si", 0.4994, 0.334, 0.0555], ["Si", 0.667, 0.6666, 0.0555], ["Si", 0.8341, 0.0006, 0.0562], ["Si", 0.6672, 0.1665, 0.056], ["Si", 0.8327, 0.4992, 0.0557], ["Si", 1.0, 0.8329, 0.0556], ["Si", 0.0006, 0.3328, 0.0555], ["C", 0.1667, 0.5, 0.0696], ["C", 0.3333, 0.8333, 0.0696], ["C", 0.1667, 1.0, 0.0696], ["C", 0.3333, 0.3333, 0.0696], ["C", 0.5, 0.6667, 0.0696], ["C", 0.5, 0.1667, 0.0696], ["C", 0.6667, 0.5, 0.0696], ["C", 0.8333, 0.8333, 0.0696], ["C", 0.6667, 1.0, 0.0696], ["C", 0.8333, 0.3333, 0.0696], ["C", 0.0, 0.6667, 0.0696], ["C", 0.0, 0.1667, 0.0696], ["Si", 0.1667, 0.5, 0.1116], ["Si", 0.3333, 0.8333, 0.1116], ["Si", 0.1667, 1.0, 0.1116], ["Si", 0.3333, 0.3333, 0.1116], ["Si", 0.5, 0.6667, 0.1116], ["Si", 0.5, 0.1667, 0.1116], ["Si", 0.6667, 0.5, 0.1116], ["Si", 0.8333, 0.8333, 0.1116], ["Si", 0.6667, 1.0, 0.1116], ["Si", 0.8333, 0.3333, 0.1116], ["Si", 0.0, 0.6667, 0.1116], ["Si", 0.0, 0.1667, 0.1116], ["C", 0.1667, 0.6667, 0.1256], ["C", 0.3333, 0.0, 0.1256], ["C", 0.1667, 0.1667, 0.1256], ["C", 0.3333, 0.5, 0.1256], ["C", 0.5, 0.8333, 0.1256], ["C", 0.5, 0.3333, 0.1256], ["C", 0.6667, 0.6667, 0.1256], ["C", 0.8333, 0.0, 0.1256], ["C", 0.6667, 0.1667, 0.1256], ["C", 0.8333, 0.5, 0.1256], ["C", 0.0, 0.8333, 0.1256], ["C", 0.0, 0.3333, 0.1256], ["Si", 0.1667, 0.6667, 0.1674], ["Si", 0.3333, 0.0, 0.1674], ["Si", 0.1667, 0.1667, 0.1674], ["Si", 0.3333, 0.5, 0.1674], ["Si", 0.5, 0.8333, 0.1674], ["Si", 0.5, 0.3333, 0.1674], ["Si", 0.6667, 0.6667, 0.1674], ["Si", 0.8333, 0.0, 0.1674], ["Si", 0.6667, 0.1667, 0.1674], ["Si", 0.8333, 0.5, 0.1674], ["Si", 0.0, 0.8333, 0.1674], ["Si", 0.0, 0.3333, 0.1674], ["C", 1.0, 0.5, 0.1812], ["C", 0.1667, 0.8333, 0.1812], ["C", 0.0, 0.0, 0.1812], ["C", 0.1667, 0.3333, 0.1812], ["C", 0.3333, 0.6667, 0.1812], ["C", 0.3333, 0.1667, 0.1812], ["C", 0.5, 0.5, 0.1812], ["C", 0.6667, 0.8333, 0.1812], ["C", 0.5, 1.0, 0.1812], ["C", 0.6667, 0.3333, 0.1812], ["C", 0.8333, 0.6667, 0.1812], ["C", 0.8333, 0.1667, 0.1812], ["Si", 1.0, 0.5, 0.2232], ["Si", 0.1667, 0.8333, 0.2232], ["Si", 0.0, 0.0, 0.2232], ["Si", 0.1667, 0.3333, 0.2232], ["Si", 0.3333, 0.6667, 0.2232], ["Si", 0.3333, 0.1667, 0.2232], ["Si", 0.5, 0.5, 0.2232], ["Si", 0.6667, 0.8333, 0.2232], ["Si", 0.5, 1.0, 0.2232], ["Si", 0.6667, 0.3333, 0.2232], ["Si", 0.8333, 0.6667, 0.2232], ["Si", 0.8333, 0.1667, 0.2232], ["C", 0.1667, 0.6667, 0.2371], ["C", 0.3333, 0.0, 0.2371], ["C", 0.1667, 0.1667, 0.2371], ["C", 0.3333, 0.5, 0.2371], ["C", 0.5, 0.8333, 0.2371], ["C", 0.5, 0.3333, 0.2371], ["C", 0.6667, 0.6667, 0.2371], ["C", 0.8333, 0.0, 0.2371], ["C", 0.6667, 0.1667, 0.2371], ["C", 0.8333, 0.5, 0.2371], ["C", 0.0, 0.8333, 0.2371], ["C", 0.0, 0.3333, 0.2371], ["H", 0.1667, 0.6667, 0.2609], ["H", 0.3333, 0.0, 0.2609], ["H", 0.1667, 0.1667, 0.2609], ["H", 0.3333, 0.5, 0.2609], ["H", 0.5, 0.8333, 0.2609], ["H", 0.5, 0.3333, 0.2609], ["H", 0.6667, 0.6667, 0.2609], ["H", 0.8333, 0.0, 0.2609], ["H", 0.6667, 0.1667, 0.2609], ["H", 0.8333, 0.5, 0.2609], ["H", 0.0, 0.8333, 0.2609], ["H", 0.0, 0.3333, 0.2609], ["Al", 0.0708, 0.6551, 0.7763], ["O", 0.4047, 0.9313, 0.8043], ["O", 0.5358, 0.8718, 0.6912], ["Al", 0.8429, 0.0047, 0.9488], ["O", 0.3154, 0.5197, 0.804], ["O", 0.3315, 0.1641, 0.7501], ["N", 0.8898, 0.5735, 0.793], ["O", 0.4817, 0.987, 0.6423], ["O", 0.1639, 0.6422, 0.8091], ["Al", 0.2833, 0.541, 0.7336], ["O", 0.0328, 0.9606, 0.8575], ["O", 0.324, 0.1323, 0.8624], ["Al", 0.78, 0.5967, 0.7171], ["Al", 0.0502, 0.2671, 0.8704], ["Al", 0.9844, 0.6573, 0.6633], ["Al", 0.3081, 0.7833, 0.8286], ["O", 0.3354, 0.505, 0.9094], ["N", 0.3045, 0.9327, 0.6947], ["O", 0.1753, 0.4099, 0.8488], ["Al", 0.3476, 0.2821, 0.8839], ["Al", 0.3305, 0.0094, 0.7726], ["Al", 0.4305, 0.5168, 0.7764], ["Al", 0.0467, 0.1446, 0.6696], ["O", 0.0281, 0.3033, 0.7905], ["O", 0.3744, 0.0097, 0.9163], ["O", 0.6542, 0.3168, 0.9634], ["Al", 0.7137, 0.0206, 0.6697], ["O", 0.9868, 0.5985, 0.8625], ["O", 0.1556, 0.8139, 0.6436], ["O", 0.8357, 0.6414, 0.9627], ["N", 0.1533, 0.2085, 0.8971], ["N", 0.1474, 0.8417, 0.7593], ["N", 0.0156, 0.5136, 0.6482], ["Al", 0.8785, 0.2096, 0.8152], ["O", 0.2221, 0.8626, 0.8492], ["O", 0.1465, 0.3269, 0.6475], ["N", 0.3415, 0.6785, 0.6469], ["Al", 0.6905, 0.8137, 0.8921], ["O", 0.9272, 0.132, 0.8448], ["Al", 0.6688, 0.5761, 0.6657], ["O", 0.7203, 0.8359, 0.8552], ["N", 0.1873, 0.6953, 0.9041], ["O", 0.0099, 0.0129, 0.6433], ["O", 0.5098, 0.007, 0.9636], ["O", 0.0287, 0.3664, 0.901], ["O", 0.065, 0.2708, 0.7257], ["O", 0.7033, 0.0955, 0.8017], ["Al", 0.8733, 0.5096, 0.8313], ["N", 0.5696, 0.5139, 0.7974], ["Al", 0.2063, 0.8505, 0.9282], ["Al", 0.3286, 0.8447, 0.66], ["O", 0.8305, 0.2045, 0.7478], ["Al", 0.4554, 0.1086, 0.8826], ["N", 0.6328, 0.6702, 0.6955], ["Al", 0.508, 0.8497, 0.949], ["N", 0.5256, 0.7828, 0.9131], ["O", 0.5257, 0.2291, 0.8126], ["O", 0.2053, 0.0315, 0.8001], ["Al", 0.5167, 0.2472, 0.7385], ["O", 0.1643, 0.3362, 0.9616], ["O", 0.7173, 0.9383, 0.7436], ["O", 0.2578, 0.5496, 0.697], ["Al", 0.4968, 0.0024, 0.7088], ["Al", 0.8239, 0.4644, 0.9517], ["O", 0.5057, 0.517, 0.9619], ["O", 0.4342, 0.4176, 0.855], ["Al", 0.8779, 0.9408, 0.8367], ["O", 0.9808, 0.9859, 0.9641], ["O", 0.1753, 0.8334, 0.9649], ["Al", 0.1979, 0.2107, 0.7347], ["Al", 0.727, 0.5542, 0.7753], ["Al", 0.0424, 0.9379, 0.7764], ["Al", 0.0988, 0.7684, 0.8771], ["Al", 0.1764, 0.5069, 0.6623], ["O", 0.9088, 0.9103, 0.8014], ["N", 0.5118, 0.2881, 0.9039], ["O", 0.3053, 0.3964, 0.7493], ["O", 0.372, 0.6903, 0.8543], ["O", 0.6622, 0.1393, 0.6904], ["N", 0.681, 0.64, 0.9064], ["Al", 0.0334, 0.0046, 0.8971], ["Al", 0.5513, 0.3925, 0.8265], ["O", 0.3298, 0.1564, 0.644], ["O", 0.8211, 0.1506, 0.6428], ["O", 0.673, 0.8587, 0.9645], ["O", 0.6683, 0.4246, 0.7439], ["O", 0.5158, 0.5267, 0.6438], ["Al", 0.1969, 0.0086, 0.8377], ["Al", 0.3471, 0.6801, 0.8948], ["O", 0.5514, 0.061, 0.8597], ["O", 0.8783, 0.0579, 0.6908], ["O", 0.7046, 0.4555, 0.8515], ["O", 0.361, 0.6943, 0.9641], ["Al", 0.1385, 0.8286, 0.7183], ["N", 0.8421, 0.5078, 0.9131], ["Al", 0.6495, 0.2886, 0.6778], ["O", 0.347, 0.1683, 0.9637], ["Al", 0.3161, 0.1122, 0.6808], ["O", 0.4848, 0.2305, 0.6988], ["O", 0.8339, 0.662, 0.6432], ["O", 0.8531, 0.9664, 0.9105], ["Al", 0.4799, 0.1793, 0.9405], ["O", 0.9841, 0.4837, 0.9646], ["O", 0.6501, 0.3203, 0.6412], ["Al", 0.3646, 0.5248, 0.841], ["Al", 0.8623, 0.693, 0.9234], ["Al", 0.5151, 0.7146, 0.6699], ["O", 0.7628, 0.6953, 0.7484], ["Al", 0.0065, 0.5197, 0.8976], ["Al", 0.1675, 0.3539, 0.924], ["O", 0.1221, 0.5368, 0.753], ["N", 0.5095, 0.0654, 0.7485], ["O", 0.7259, 0.473, 0.6868], ["O", 0.4624, 0.662, 0.7499], ["Al", 0.8979, 0.0849, 0.7297], ["Al", 0.6756, 0.4656, 0.891], ["Al", 0.1247, 0.4585, 0.814], ["Al", 0.6701, 0.0611, 0.7619], ["Al", 0.6405, 0.7513, 0.7322], ["O", 0.186, 0.1537, 0.6952], ["Al", 0.0063, 0.3445, 0.7532], ["Al", 0.5518, 0.0873, 0.8218], ["N", 0.0425, 0.8433, 0.9091], ["Al", 0.5135, 0.5996, 0.9283], ["O", 0.6595, 0.8488, 0.6445], ["O", 0.8363, 0.1522, 0.9632], ["O", 0.9246, 0.3748, 0.8317], ["O", 0.0315, 0.0459, 0.7478], ["N", 0.9724, 0.6981, 0.7024]]}, "definitions": "The barrier for holes is the channel's valence edge less the insulator's, and that for electrons is the insulator's conduction edge less the channel's. By our own rule, the glass's valence edge passes over one filled level for every 20 anions, which in oxides usually puts it 0.2 to 0.7 eV under the highest, and with nitrogen can put it further. Its conduction edge passes over up to as many empty levels that are spread over fewer than ten atoms.", "run_times": ["r²SCAN and HSE06 on the channel's crystal (8 atoms): 8 s on 16 vCPUs (Intel Xeon).", "melt, quench and vibrations of the glass with PET-MAD, 6 runs (130 atoms): 1,934 to 3,005 s each on 4 vCPUs (AMD EPYC).", "r²SCAN relaxation of the glass in the DFT code, 6 runs (130 atoms): 76 to 394 s each on 16 vCPUs (AMD EPYC, Intel Xeon).", "levels of the glass in the DFT code, once with HSE06 and twice with dielectric-dependent PBE0, 6 runs (130 atoms): 138 to 437 s each on 16 vCPUs (AMD EPYC, Intel Xeon).", "melt and quench of the insulator on the channel with PET-MAD, 10 runs (297 atoms): 1,316 to 2,734 s each on 16 vCPUs (AMD EPYC).", "r²SCAN relaxation of the stack in the DFT code, 10 runs (393 atoms): 137 to 563 s each on 16 vCPUs (AMD EPYC, Intel Xeon)."]}